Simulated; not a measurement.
{"formula": "SbSe2", "space_group": "R-3m", "property": "one free layer's structure and bands, and the energy to peel it off the crystal", "method": {"name": "r²SCAN+rVV10", "program": "dft", "known_error": "In our tests its exfoliation energies lay within the wide scatter of measurements for three crystals and 35% under the one measurement for a fourth, and of gapless layers only graphene has been compared, whose work function it put 0.3 eV too low."}, "notes": ["The layer's values leave out spin–orbit coupling.", "The shortest contact between the crystal's layers is Se–Se.", "The layer was relaxed with about 14 Å of vacuum between its images, keeping its symmetry, and wasn't tested for distortions or unstable vibrations. Its cell is converged to about 0.3% by its stress, with any steps made between relaxations in fixed cells.", "The space group and the ground state are the bulk crystal's, as are the sizes of the errors in the later notes, though their warnings about the method hold for the layer too."], "values": {"exfoliation_energy_meV_per_Å2": 20.1, "exfoliation_energy_meV_per_atom": 86, "layer_band_gap_eV": 0.0, "layer_states_at_fermi_level_per_eV_per_atom": 0.8, "layer_work_function_eV": 5.4, "layer_magnetic_order": "none", "layer_thickness_between_outermost_nuclei_Å": 3.31, "layer_strain_when_freed_percent": -0.2, "layer_spacing_in_the_crystal_Å": 6.26, "shortest_contact_between_layers_Å": 3.67}, "structure": {"free_layer": {"layer_group_in_its_standard_setting": "p-3m1", "cell": {"a": 3.837, "b": 3.837, "gamma": 120.0}, "columns": ["element", "x", "y", "height_Å"], "atoms": [["Sb", 0.0, 0.0, 0.0], ["Se", 0.3333, 0.6667, -1.656], ["Se", 0.6667, 0.3333, 1.656]], "relaxed_in": "r²SCAN+rVV10"}, "bulk_crystal": {"cell": {"a": 3.844, "c": 37.536}, "sites": [["Sb", "3a", 0, 0, 0], ["Sb", "3b", 0, 0, 0.5], ["Se", "6c", 0, 0, 0.1222], ["Se", "6c", 0, 0, 0.2891]], "relaxed_in": "r²SCAN+rVV10", "starting_structure": "a calculated one from the Alexandria database"}}, "ground_state": {"method": "r²SCAN+rVV10", "program": "dft", "energy_above_hull_meV_per_atom": 62, "magnetic_order": "none"}, "notes_on_the_results": {"notes": ["The remaining notes are on the crystal's structure and ground state.", "The crystal lies 62 meV per atom above another structure of this formula, one built by analogy with a form of BiSe₂, in space group C2/m."]}, "run_times": {"this_property": ["r²SCAN+rVV10 single point (6 atoms, 1,350 k-points): 12 s on 16 vCPUs (AMD EPYC).", "r²SCAN+rVV10 single point, 2 runs (3 atoms, 225 k-points, cell with vacuum): 8 to 9 s each on 4 vCPUs (AMD EPYC).", "r²SCAN+rVV10 relaxation in a fixed cell, 2 runs (3 atoms, 225 k-points, cell with vacuum, 4 steps): 11 to 12 s each on 4 vCPUs (AMD EPYC).", "r²SCAN+rVV10 relaxation in a fixed cell, 4 runs (3 atoms, 225 k-points, cell with vacuum, 4 steps): 11 to 12 s each on 4 vCPUs (AMD EPYC), summing to 47 s.", "r²SCAN+rVV10 single point (6 atoms, 1,350 k-points): 34 s on 16 vCPUs (AMD EPYC).", "r²SCAN+rVV10 single point (3 atoms, 225 k-points, cell with vacuum): 7 s on 4 vCPUs (AMD EPYC).", "r²SCAN+rVV10 single point with band energies (3 atoms, 225 k-points, bands at 115 k-points, cell with vacuum): 11 s on 4 vCPUs (AMD EPYC).", "Together these used 19 vCPU-minutes."]}}